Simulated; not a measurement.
{"formula": "La4InSbS9", "space_group": "P4_12_12", "property": "a calculation that gave no result", "of": "the band gap in LAK, TASK, mTASK or HLE17, semilocal stand-ins for a hybrid", "method": {"name": "a meta-GGA made for gaps, starting from the crystal as relaxed in r²SCAN", "program": "VASP 6.6.1", "settings": {"functional": "mTASK"}, "in_general": "Each meta-GGA is self-consistent on the ground state's structure and magnetic order, without spin–orbit coupling. Against measured gaps, our mean signed errors for s–p semiconductors and for insulators over 4.5 eV were: TASK +0.1 and −0.5 eV, mTASK +0.4 and +0.5, LAK −0.2 and −2.4, HLE17 −0.3 and −1.7, and r²SCAN −0.6 and −2.5. All were low for oxides with empty d shells, and TASK averaged −0.7 in oxides and fluorides. VASP gives the levels, and our own scripts find the band edges. Any check in GPAW calls Libxc through a wrapper of our own for LAK and HLE17, and makes some of its PAW files afresh."}, "notes": ["Its times may leave out other runs that it had begun."], "structure": {"cell": {"a": 10.36, "c": 28.413}, "sites": [["La", "8b", 0.0007, 0.2333, 0.1991], ["La", "8b", 0.0101, 0.351, 0.0517], ["La", "8b", 0.0566, 0.7279, 0.9072], ["La", "8b", 0.06, 0.2748, 0.9105], ["In", "8b", 0.0122, 0.7966, 0.0468], ["Sb", "8b", 0.0085, 0.1346, 0.6935], ["S", "4a", 0.1813, 0.1813, 0], ["S", "4a", 0.8095, 0.8095, 0], ["S", "8b", 0.0033, 0.6049, 0.0981], ["S", "8b", 0.0001, 0.4967, 0.717], ["S", "8b", 0.0049, 0.983, 0.103], ["S", "8b", 0.0108, 0.1727, 0.7877], ["S", "8b", 0.0194, 0.8134, 0.8001], ["S", "8b", 0.1744, 0.7017, 0.626], ["S", "8b", 0.1869, 0.2991, 0.1273], ["S", "8b", 0.1941, 0.7982, 0.5049]], "relaxed_in": "r²SCAN", "starting_structure": "a measured one from the Crystallography Open Database"}, "notes_on_the_results": {"notes": ["It was stopped before it finished."]}, "run_times": {"this_calculation": ["VASP, mTASK ground state and band-edge search, unfinished (120 atoms, 9 k-points): 20 h on 60 vCPUs (AMD EPYC)."]}}